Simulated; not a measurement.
{"fragment": "CHCHCHCHCCHCH", "formula": "C7H6", "face": "Rh(100)", "about": "Part of a network of reactions for the thermal atomic layer deposition of Rh on itself. The slab was cut from the crystal at rev-vdW-DF2's lattice (a = 3.811 Å), and is 7.6 Å thick, with its lowest 60% of atoms held. In rev-vdW-DF2 its surface energy is 14% above that of the lowest face that was tried, (111). In rev-vdW-DF2's tests of this slab with Cl, CO and an adatom, a finer k-mesh than the energies' moved an energy of adsorption by up to 0.01 eV (0.6%), a wider cell (where the site was the same) by 0.007 eV (0.4%), and more held layers by 0.02 eV (1.1%), where the percentages are of those energies' mean size.", "method": "Plane-wave PAW DFT. rev-vdW-DF2 made the structures and vibrations, from starts that learned potentials proposed, and r²SCAN+rVV10, optB88-vdW and RPBE are single points on those structures. optB88-vdW is close kin to rev-vdW-DF2, so their agreement shows little, and RPBE has no dispersion, so it binds large fragments too weakly. A star marks what is adsorbed. Each fragment is alone in its cell on a clean face, where a film that grows is crowded and rough. Energies are electronic, with no zero-point energy unless they say so. The slab is Rh80, with its lowest 48 atoms held, in a cell of 1.16 nm² by 22.5 Å, with a dipole correction. Its k-mesh is 2×2 shifted for structures and 3×3 for energies, which are extrapolated from a Gaussian smearing of 0.2 eV. Each energy had a search for lower electronic states. rev-vdW-DF2's also tested for a magnet, and the other methods have spin only where it found one. Free molecules and solids were relaxed in rev-vdW-DF2 too, in cells and meshes of their own, and each method has one cutoff for them and the slab. Atoms count as bonded within 1.22 times the sum of their covalent radii plus 0.1 Å, and hollows of different stacking aren't told apart. Wavenumbers are with the slab held still, so by the reduced mass the stretch of a bond to one of its atoms is too low, by up to about half where that atom is much the lighter.", "search": "The learned potential PET-MAD relaxed 112 starts, which were made by docking it at random sites. It then tried 96 changes to the lowest. Another learned potential relaxed 144 more starts. DFT relaxed 5 of the proposed structures.", "known_errors": ["Against 9 binding energies of H, O and small molecules on Ru, Rh and Ir, derived from measurements, the mean absolute error was 0.33 eV (29% of the mean size) in rev-vdW-DF2, 0.49 (43%) in r²SCAN+rVV10, 0.33 (29%) in optB88-vdW and 0.29 (25%) in RPBE. In rev-vdW-DF2, all of them were too strong. RPBE's error is mostly that of NH₃ and two alkanes, which it binds too weakly or not at all. In rev-vdW-DF2, 7 differences between them of over 0.2 eV (0.61 on average) were 25% off, and 100% had the right sign. So rev-vdW-DF2 missed our pass mark (0.2 eV and 25%, with differences under 50% off and 85% right in sign). Trends between faces are barely tested. No measured case had a halogen, a precursor or a large ligand, or was on Mo or a compound.", "A random 75 early fragments were searched again, about three times as hard and from another seed. In rev-vdW-DF2 that found a state over 0.1 eV lower (3% of a mean formation energy) in 6 of them, by at most 0.8 eV. The larger ones among them had had about 50 to 65 starts on PET-MAD, where later ones have 112."], "first_starts_that_became_something_else_on_PET-MAD": {"CHCHCCHCHCHC* + H*": 7, "cyclo[CCH(CH)CHCHCHCH]*": 5, "cyclo[C(CHCH)CHCHCHCH]*": 4, "CHCHCCHCHCCH* + H*": 4, "others": 18}, "formation_energy_eV": {"reaction": "7 CH4(g) → CHCHCHCHCCHCH* + 11 H2(g)", "rev-vdW-DF2": 5.36, "r²SCAN+rVV10": 5.89, "optB88-vdW": 5.5, "RPBE": 8.11, "range": "2.75 eV, 44% of their mean size (0.53 eV without RPBE)", "signs": "agree"}, "in_rev-vdW-DF2": {"bonded": "C to 2 Rh (×3); C to 1 Rh (×4)", "bonds_to_the_slab_Å": {"C1–Rh(s)": [2.0, 2.12], "C3–Rh(s)": [2.3], "C5–Rh(s)": [2.06, 2.06], "C6–Rh(s)": [2.2], "C8–Rh(s)": [2.19], "C10–Rh(s)": [2.17], "C12–Rh(s)": [2.02, 2.09]}, "own_bonds_Å": {"C1–C3": 1.42, "C3–C5": 1.45, "C5–C6": 1.44, "C6–C8": 1.45, "C8–C10": 1.46, "C10–C12": 1.43}, "bader_charge_e": -0.62, "bader_charges_e": {"C1": -0.22, "C3": -0.06, "C5": -0.17, "C6": -0.08, "C8": -0.07, "C10": -0.07, "C12": -0.22}, "work_function_eV": {"clean": 5.37, "with_it": 4.59}, "d_band_centre_of_the_bonded_atoms_when_clean_eV": -1.69, "largest_move_of_a_slab_atom_Å": 0.34, "wavenumbers_cm-1": "106 173 263 308 337 356 385 405 436 470 500 525 570 578 718 731 737 805 831 857 889 894 985 1019 1074 1145 1170 1186 1202 1328 1342 1367 1392 2947 2964 2997 3004 3013 3027", "poses_and_their_eV_above_it_on_the_structures_mesh": [["C to 2 Rh (×3); C to 1 Rh (×4)", 0.0], ["C to 2 Rh (×5); C to 1 Rh (×2); H to 1 Rh", 0.05], ["C to 2 Rh (×5); C to 1 Rh (×2); H to 1 Rh", 0.12], ["C to 2 Rh (×3); C to 1 Rh (×4)", 0.19]], "structure_Å": "C1 0.00 0.00 1.61; H2 0.00 0.90 2.24; C3 -0.70 -1.15 2.05; H4 -1.41 -1.05 2.89; C5 -0.36 -2.49 1.63; C6 -1.19 -3.59 2.07; H7 -2.09 -3.35 2.65; C8 -0.77 -4.98 2.08; H9 -1.39 -5.65 2.67; C10 0.66 -5.25 2.11; H11 0.98 -6.08 2.75; C12 1.64 -4.32 1.64; H13 2.63 -4.31 2.13; Rh(s) -1.52 -0.15 0.14; Rh(s) 1.25 -0.17 0.06; Rh(s) -1.59 -2.88 0.02; Rh(s) 1.20 -2.85 0.33; Rh(s) -1.46 -5.57 0.08; Rh(s) 1.25 -5.63 0.06"}, "run_times": ["a search for a fragment's poses with the learned potential PET-MAD (93 atoms): 893 s on 16 vCPUs (AMD EPYC).", "relaxations with a learned potential, and not DFT (93 atoms): 16 s on one shared H100.", "rev-vdW-DF2 relaxation of a slab, 6 runs (80 to 93 atoms): 67 to 140 s each on 16 vCPUs (AMD EPYC, Intel Xeon).", "rev-vdW-DF2 single point on a slab, with a search for lower electronic states, 4 runs (80 to 93 atoms): 26 to 803 s each on 16 vCPUs (AMD EPYC, Intel Xeon).", "r²SCAN+rVV10 single point on a slab, with a search for lower electronic states, 2 runs (80 to 93 atoms): 215 to 309 s each on 16 vCPUs (AMD EPYC, Intel Xeon).", "optB88-vdW single point on a slab, with a search for lower electronic states, 2 runs (80 to 93 atoms): 70 to 98 s each on 16 vCPUs (AMD EPYC, Intel Xeon).", "RPBE single point on a slab, with a search for lower electronic states, 2 runs (80 to 93 atoms): 41 to 64 s each on 16 vCPUs (Intel Xeon).", "rev-vdW-DF2 force constants of an adsorbate by finite differences in the DFT code, 3 runs (93 atoms): 671 to 1,888 s each on 16 vCPUs (AMD EPYC, Intel Xeon)."]}